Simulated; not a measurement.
{"formula": "Na2Zn2O3", "space_group": "P2_1/c", "property": "elastic stiffness", "method": {"name": "r²SCAN, from the stresses under strains of about 1% with the atoms relaxed, at 0 K", "program": "dft", "known_error": "In our tests of r²SCAN on semiconductors and insulators without moments, the bulk modulus was typically 6% from the measured one (167 crystals), and the shear modulus 4%, mostly too high (57)."}, "notes": ["The constants are the independent ones, in Voigt's notation, with x along a and y in the plane of a and b.", "The first three moduli are a polycrystal's, as Hill's means of Reuss's and Voigt's bounds, and they give the sound speeds and the Debye temperature. The hydrostatic bulk modulus is a single crystal's, in the limit of zero pressure. The minimum conductivity is Cahill's estimate of what vibrations alone would carry in the same solid fully disordered, at high temperature, and isn't the crystal's.", "An elastically stable crystal can still have unstable vibrations.", "The remaining notes are on the crystal's structure and ground state.", "A real form can lie above another if it is made at high pressure or temperature. DFT can also misrank two forms, as r²SCAN puts rutile above anatase, and hcp Co above bcc.", "The gap of an oxide of Zn, Cd, In or tetravalent Sn in r²SCAN is often half the real one."], "structure": {"cell": {"a": 5.782, "b": 5.88, "c": 5.925, "beta": 118.13}, "sites": [["Na", "4e", 0.1383, 0.1565, 0.4037], ["Zn", "4e", 0.3406, 0.6233, 0.5786], ["O", "2a", 0, 0, 0], ["O", "4e", 0.3586, 0.5886, 0.2453]], "relaxed_in": "r²SCAN", "starting_structure": "a calculated one from the Materials Project"}, "values": {"bulk_modulus_GPa": 81.7, "shear_modulus_GPa": 34.0, "young_modulus_GPa": 89.5, "poisson_ratio": 0.32, "elastically_stable": true, "elastic_constants_GPa": {"C11": 140, "C12": 53.4, "C13": 49.6, "C22": 117, "C23": 71.3, "C33": 134, "C44": 32.4, "C55": 31.6, "C66": 37.7, "C15": 7.2, "C25": 4.2, "C35": 3.8, "C46": 6.0}, "density_g_per_cm3": 4.2, "hydrostatic_bulk_modulus_GPa": 81.2, "bulk_modulus_bounds_GPa": [81.2, 82.2], "shear_modulus_bounds_GPa": [33.1, 34.8], "universal_anisotropy_index": 0.27, "bulk_over_shear_modulus": 2.41, "young_moduli_along_x_y_z_GPa": [112, 73.2, 87.7], "linear_compressibilities_along_x_y_z_per_TPa": [4.25, 4.5, 3.56], "longitudinal_sound_speed_km_per_s": 5.5, "transverse_sound_speed_km_per_s": 2.84, "mean_sound_speed_km_per_s": 3.18, "debye_temperature_K": 406, "minimum_lattice_thermal_conductivity_W_per_m_K": 1.1}, "ground_state": {"method": "r²SCAN", "program": "dft", "energy_above_hull_meV_per_atom": 6, "magnetic_order": "none"}, "notes_on_the_results": {"notes": ["The remaining notes are on the crystal's structure and ground state.", "The crystal lies 6 meV per atom above another structure of this formula, one from the Materials Project in space group P4_32_12."]}, "run_times": {"this_property": ["r²SCAN relaxation in a fixed cell for the elastic constants, 8 runs (14 atoms, 5×5×5 k-mesh): from 14 s (1 step) to 57 s (4 steps) on 4 vCPUs, summing to 3.9 min.", "r²SCAN relaxation in a fixed cell for the elastic constants (14 atoms, 5×5×5 k-mesh, 4 steps): 3 s on one H100 GPU.", "Together these used 16 vCPU-minutes and 3 s of an H100."]}}